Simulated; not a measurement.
{"formula": "CaIn2F8", "space_group": "C2/m", "property": "orbital make-up of the electronic states", "method": {"name": "r²SCAN, with Löwdin's projections of the states", "program": "our DFT code", "known_error": "In our tests on 61 crystals, our DFT code and VASP agreed within 0.05 eV on a centre and 1 point on a share nine times in ten, but another choice of orbitals often changes a share by 10 to 60% of itself, and typically moves a centre by 0.1 eV, or by 0.3 for an early metal's d and 0.7 for a metal's p."}, "notes": ["Our DFT code projects the states on free atoms' orbitals, made orthogonal by Löwdin's method, and our own script averages over energy, so counts and shares are approximate.", "A shell's centre is the mean energy of the middle 80% of its filled states, over all its element's atoms, and its marks are the means around their 10% and 90% points. Its count includes its share of the bonds, so a formally empty shell has one too.", "What a shell has below the lowest energy that is counted, as in the 2s bands of N, O and F, is left out, so its count can be short.", "Energies are from the valence-band top, and states are counted down to −12 eV, or −17 for In 5s. A shell may have gaps between its marks, so its centre is a mean and needn't be a level. Weight in a distant band can pull a mark far out, and the centre too.", "The shares of the highest filled and the lowest empty state are means over any states that are degenerate with them. Those within 0.3 eV can differ, since a flatter band nearby can outweigh that state.", "The rest of the states lies in shells that aren't named, such as most elements' outer s, or in no orbital, as between the atoms. Most metals' empty p shells aren't projected on, so their neighbours' counts and shares take in part of that weight.", "The empty d shell of Ca is projected on for the shares, and not for the counts.", "The d shell of Ca is wide enough to take in part of the neighbours' states, so its weight in the filled states can be too high.", "These states are calculated without spin–orbit coupling, which would split In 5p.", "The remaining notes are on the crystal's structure and ground state.", "The gap of a halide in r²SCAN is typically 25 to 35% too narrow, by our tests."], "structure": {"cell": {"a": 8.886, "b": 6.689, "c": 5.512, "beta": 103.21}, "sites": [["Ca", "2a", 0, 0, 0], ["In", "4i", 0.3192, 0, 0.5561], ["F", "4i", 0.1883, 0, 0.811], ["F", "4i", 0.438, 0, 0.2683], ["F", "8j", 0.1433, 0.1921, 0.3206]], "relaxed_in": "r²SCAN", "starting_structure": "a calculated one from the Alexandria database"}, "values": {"filled_shells": {"In 5s": {"electrons_per_atom": 0.4, "centre_eV": -3.96, "lower_mark_eV": -4.5, "upper_mark_eV": -3.3}, "In 5p": {"electrons_per_atom": 0.5, "centre_eV": -2.38, "lower_mark_eV": -3.0, "upper_mark_eV": -1.2}, "F 2p": {"electrons_per_atom": 5.7, "centre_eV": -1.23, "lower_mark_eV": -3.2, "upper_mark_eV": -0.2}}, "shares_within_0.3_eV_of_the_valence_band_top_percent": {"F 2p": 98, "Ca 3d": 1, "the rest": 1}, "shares_within_0.3_eV_of_the_conduction_band_bottom_percent": {"In 5s": 51, "F 2p": 12, "In 5p": 2, "the rest": 35}, "shares_of_the_highest_filled_state_percent": {"F 2p": 99, "Ca 3d": 1}, "shares_of_the_lowest_empty_state_percent": {"In 5s": 50, "F 2p": 10, "In 5p": 1, "the rest": 39}}, "ground_state": {"method": "r²SCAN", "program": "our DFT code", "energy_above_hull_meV_per_atom": 33, "magnetic_order": "none"}, "run_times": {"this_property": ["Our DFT code, r²SCAN single point with density of states, 2 runs (11 atoms, 5×5×5 k-mesh, 11×11×11 k-mesh for the density of states): 19 s each on 16 vCPUs (AMD EPYC).", "Of these, the runs added for the analysis of the shells (methods run: r²SCAN) used 5.1 vCPU-minutes.", "Of these, the runs added for the analysis of the band edges (methods run: r²SCAN) used 5.1 vCPU-minutes.", "A calculation may also rest on runs that weren't added for it."]}}